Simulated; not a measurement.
{"formula": "Ba3TiMoO8", "space_group": "R3m", "property": "large polarons", "method": {"name": "r²SCAN, by Fröhlich's model and Feynman's solution of it, from the band masses, the Born charges and the vibrations at Γ", "program": "dft", "known_error": "In our tests on six simple semiconductors and halides, the electrons' coupling lay within 20% of the value that follows from measurements in five (listed by Devreese, arXiv:cond-mat/0004497) and was half of it in CuCl (whose measured phonon we took from memory), and holes, edges of d or f bands and compounds of Pb, Bi or Po weren't tested."}, "notes": ["Masses are in electron masses, at the polar phonons' energy from each band edge, and α is the Fröhlich coupling. The model leaves out short-range forces, which can trap a carrier whatever its α.", "Here k is in the reciprocal vectors of the cell that is given.", "The remaining notes are on the crystal's structure and ground state.", "In a wide-gap oxide of Ti, V, Nb, Ta, Mo or W, the gap in r²SCAN is typically 0 to 15% below the measured edge of absorption, by our tests."], "caution": "Some of these results are doubtful; see the notes after them.", "values": {"electron_frohlich_coupling": null, "electron_polaron_binding_meV": null, "electron_polaron_mass_m_e": null, "hole_frohlich_coupling": null, "hole_polaron_binding_meV": null, "hole_polaron_mass_m_e": null, "mean_longitudinal_polar_phonon_meV": null}, "structure": {"cell": {"a": 5.944, "c": 21.41}, "sites": [["Ba", "3a", 0, 0, 0], ["Ba", "3a", 0, 0, 0.1879], ["Ba", "3a", 0, 0, 0.4036], ["Ti", "3a", 0, 0, 0.7929], ["Mo", "3a", 0, 0, 0.6058], ["O", "3a", 0, 0, 0.5238], ["O", "3a", 0, 0, 0.8774], ["O", "9b", 0.1649, 0.8351, 0.7623], ["O", "9b", 0.1705, 0.8295, 0.2991]], "relaxed_in": "r²SCAN", "starting_structure": "a calculated one from the Alexandria database"}, "ground_state": {"method": "r²SCAN", "program": "dft", "energy_above_hull_meV_per_atom": 21, "magnetic_order": "none"}, "notes_on_the_results": {"notes": ["A vibration at Γ is imaginary, at 90i cm⁻¹, so the crystal would distort. That vibration's kinetic energy is 100% O.", "ε∞ is 3.65. What follows is for the undistorted crystal, and leaves out any vibration that stays imaginary with the long wave's own field. By the others, 1/ε∞ − 1/ε₀, as a mean over directions, is 0.253. The longitudinal polar modes that screen most lie between 3 and 109 meV. One mean stands for them only roughly. Of all this, only ε∞ counts as a value.", "Electrons, at the zone-boundary point k = (0.5, 0, 0.5): the conductivity mass is 4.5, and α uses ⟨√m⟩² = 5.1. Summed over the polar modes, α is 15.73, and with a mean phonon of 25 meV the length √(ħ/2mω) is 5.5 Å. The polaron is bound by 722 meV, and its mass is 10000. With the band's anisotropy, the coupling is taken to add to the polaron's mass as α = 18.95 would in a round band. By direction and band, the masses run from about 2.6 to 16 or more, so one mass stands for them only roughly. The polaron's binding and mass are unsure, since so strongly coupled a carrier may well trap itself and hop, which a large polaron's model doesn't describe. None of these numbers for the electrons counts as a value, since the crystal would distort.", "Holes, at a point near k = (0.14, 0.14, 1.5): the conductivity mass is 2.2, and α uses ⟨√m⟩² = 11. Summed over the polar modes, α is 23.19, and with a mean phonon of 25 meV the length √(ħ/2mω) is 3.7 Å. The polaron is bound by 1490 meV, and its mass is 6600. With the band's anisotropy, the coupling is taken to add to the polaron's mass as α = 20.26 would in a round band. By direction and band, the masses run from about 3.9 to 36 or more, so one mass stands for them only roughly. The polaron's binding and mass are unsure, since so strongly coupled a carrier may well trap itself and hop, which a large polaron's model doesn't describe. None of these numbers for the holes counts as a value, since the crystal would distort, and since in some directions their band turns back short of the energy at which its mass is fitted, which can make the conductivity mass several times too light, and since in r²SCAN another valley at Γ, or a flat stretch of the band, lies within 0.05 eV of their edge, and the model leaves that out."]}, "run_times": {"this_property": ["r²SCAN DFPT Γ-point phonons, permittivity and Born charges with their ground state (13 atoms, 50 k-points, further k-points of its own for the field's response): 22 s on 16 vCPUs (AMD EPYC).", "r²SCAN single point with band energies, 2 runs (13 atoms, 50 k-points): 8 s (bands at 98 k-points) and 18 s (bands at 197 k-points) on 16 vCPUs (AMD EPYC).", "r²SCAN single point with band energies, 4 runs (13 atoms, 50 k-points): from 8 s to 17 s (both of those: bands at 3 k-points) on 4 vCPUs (Intel Xeon), summing to 56 s.", "Together these used 17 vCPU-minutes."]}}